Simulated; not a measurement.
{"formula": "LaRu2P2", "space_group": "I4/mmm", "property": "plasma frequency and Fermi velocity", "method": {"name": "r²SCAN", "program": "The DFT code and BoltzTraP2 26.3.1", "known_error": "In our tests on 28 metals, its plasma frequencies missed the measured ones by 13% in the median and were mostly too high, most of all in the magnets Fe and FeSn, at 1.7 and 2.6 times the measured."}, "notes": ["BoltzTraP2 interpolated the bands from 210 irreducible k-points. The sums over the Fermi surface are at 300 K, without spin–orbit coupling. The plasma frequency is Drude's, unscreened. All electrons are taken to have one mean free path λ, which isn't calculated. Correlations that make electrons heavier are left out."], "structure": {"cell": {"a": 4.027, "c": 10.959}, "sites": [["La", "2a", 0, 0, 0], ["Ru", "4d", 0, 0.5, 0.25], ["P", "4e", 0, 0, 0.3547]], "relaxed_in": "r²SCAN", "starting_structure": "a calculated one from the Materials Project"}, "values": {"plasma_frequency_eV": 4.37, "rms_fermi_velocity_1e5_m_per_s": 4.89, "resistivity_times_mean_free_path_1e-16_ohm_m2": 13.7, "lowest_plasma_frequency_eV": 3.91, "highest_plasma_frequency_eV": 5.18, "resistivity_times_mean_free_path_along_best_axis_1e-16_ohm_m2": 9.17, "resistivity_times_mean_free_path_along_worst_axis_1e-16_ohm_m2": 18.2}, "ground_state": {"method": "r²SCAN", "program": "dft", "energy_above_hull_meV_per_atom": 0, "magnetic_order": "none"}, "notes_on_the_results": {"notes": ["The plasma frequency is 3.91 eV in the ab plane and 5.18 along c, with a root mean square of 4.37.", "The resistivity times λ is 18.2 × 10⁻¹⁶ Ω m² in the ab plane and 9.17 along c, with a harmonic mean of 13.7."]}, "run_times": {"this_property": ["r²SCAN single point with band energies, 3 runs (5 atoms, 512 k-points): from 6 s (bands at 89 k-points) to 17 s (bands at 320 k-points) on 4 vCPUs, summing to 32 s.", "BoltzTraP2, band interpolation and Boltzmann transport, 2 runs (5 atoms, 4 bands): 6 s (210 irreducible k-points) and 7 s (89 irreducible k-points) on 4 vCPUs (Intel Xeon).", "Together these used 3.0 vCPU-minutes."]}}